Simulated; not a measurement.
{"material": "amorphous SiO₂/largely crystalline HfO₂ with an oxide layer of 50% Sn and 50% Ti, at 10.9×10¹⁴ cations/cm²", "family": "thinner and thicker dipole layers between amorphous silica and largely crystalline hafnia", "design": {"dopant": "Ti", "codopant": "Sn", "share": 50, "cations": 12}, "added_cations_1e14_per_cm2": {"Sn": 5.44, "Ti": 5.44}, "method": "Learned potentials made this structure. NEP89 quenched the two films, and PET-MAD relaxed them, and then, with every mass set to 25 u, melted the middle of the stack at 5000 K, held it at 3200 K for 4.5 ps, cooled it to 1400 K in 9 ps and then to 100 K, and relaxed it. r²SCAN at 500 eV (PAW, Γ point, dipole correction) then relaxed it for up to 12 steps, towards 0.12 eV/Å. Atoms tagged 0 stayed where the potentials put them, and those tagged 2 moved as one body. The undoped stacks' and crystalline oxides' values were calculated beforehand in the DFT code, with the same PAW files. A threshold shift is the vacuum step of a blank, which is the same stack with a layer of HfO₂, less this stack's. The blank's layer has as many cations as this one. What HSE06 adds to the blank is taken from a blank with eight. No cell was tested for whether bonds still join the silica to the hafnia.", "check_against_measurements": "At this dose the method failed its check. With La, Al and Y, mean shifts from the blank were 0.37 V off, where predicting no shift gives 0.29, though the three came out in the measured order. From the stack with no layer, which wasn't the check's zero, they were 0.20 V off. The measured values were interpolated or scaled from other doses, and the other elements and quantities are unchecked at this one. No measured shift was compared for Sn. Measured with Ti alone, in other stacks: about +0.25 V for 1 nm of its oxide (Maeng et al., Applied Physics Letters 96, 082905, 2010).", "limits": "There is no silicon channel, gate metal or fixed charge, and the layer was put at the interface by hand. The potentials have no explicit long-range electrostatics. PET-MAD's energies favour large dipoles more than r²SCAN's do, so it probably exaggerates differences between layers. The slab's free faces can set its gap. The melt's height is fixed by an assumed volume for each oxide, which the added thickness mostly repeats.", "note": "This is one small glass. Its step scatters from glass to glass by 0.6 to 1.2 V, depending on the layer, so only the mean of many is a prediction. A state's shares are as the DFT code divides it among the atoms, and another division would give other shares.", "zero_of_the_shifts": "The blank only adds HfO₂ to HfO₂, which should shift nothing, yet its vacuum step lies 0.41 ± 0.05 V from that of the stack with no layer, for an unknown cause. So the zero of these shifts is unsure by about that much, and those from the blank were mostly more negative than the measured ones. This layer's mean shift is negative from the blank and positive from the stack with no layer, so the calculation doesn't show which way it moves a threshold.", "threshold_shift_of_all_cells_V": {"mean": -0.137, "standard_error": 0.065, "cells": 120, "mean_from_the_stack_with_no_layer": 0.294}, "r2SCAN": {"vacuum_step_hafnia_less_silica_eV": -0.46, "slab_gap_eV": 1.443, "highest_filled_state_shares": {"Si": 0.0, "O": 0.95, "Hf": 0.05, "Sn": 0.0, "Ti": 0.0}, "lowest_empty_state_shares": {"Si": 0.05, "O": 0.55, "Hf": 0.0, "Sn": 0.4, "Ti": 0.0}, "threshold_shift_V": -1.79, "largest_force_left_eV_per_angstrom": 0.091, "dopants": {"Sn": {"effective_coordination_number": 4.89, "oxygen_bond_angstrom": 2.011, "share_of_its_oxygens_on_Si": 0.39, "share_of_its_oxygens_on_Hf": 0.54}, "Ti": {"effective_coordination_number": 4.48, "oxygen_bond_angstrom": 1.891, "share_of_its_oxygens_on_Si": 0.12, "share_of_its_oxygens_on_Hf": 0.71}}, "Si_O_Si_bridges": 41, "oxygens_on_one_Si": 14, "O_O_bonds": 0}, "structure_from_the_learned_potentials": {"cell_angstrom": [10.5, 10.5, 31.0], "elements": "Si O O O O Si Si O O O Si O Si O O Si Si O Si Si O O O O O O O Si O O Si O O O O O O O Si O Si Si O O Si O Si O O O O Si O O O O Si O O O Si O O Si O O Si O O Si Si Si O Hf Hf O O O O O O O O Hf O Hf O O O O O Hf O Hf O Hf O O O O O Hf Hf O O Hf Hf O O O O O Hf Hf O O O O Hf Hf O O O O Hf Hf O O O O Hf Hf O O Hf Hf O Hf Hf O O O Hf O O Sn O O O O Ti O Sn Ti O O O Ti O O O Ti O O Sn Sn Ti Ti O O O O O O O Sn O Sn O O", "tags": "000001011011011100101010101100101100001101100101011011011110000110100100221222121111112221212121122121112212111222111122122112111222222112212211111111111111111111111111111111111111", "positions_angstrom": [[2.89, 8.423, 6.071], [7.888, 6.806, 6.419], [8.286, 2.009, 7.397], [9.665, 8.575, 5.923], [4.387, 8.602, 5.495], [9.928, 1.761, 10.418], [6.776, 9.222, 8.952], [5.355, 3.193, 15.328], [1.934, 3.604, 15.491], [8.072, 8.752, 8.088], [1.638, 7.949, 11.769], [2.702, 6.912, 12.469], [1.938, 3.24, 7.138], [6.903, 0.364, 9.543], [8.867, 6.742, 13.846], [9.982, 6.088, 12.882], [1.843, 8.073, 8.612], [3.144, 2.26, 6.658], [7.249, 6.599, 13.818], [1.388, 6.0, 6.612], [1.588, 9.441, 12.325], [4.971, 0.527, 5.905], [3.114, 7.991, 17.362], [1.742, 9.541, 5.713], [8.424, 2.5, 10.342], [8.966, 5.626, 8.607], [0.171, 7.253, 11.976], [1.113, 5.009, 15.303], [0.643, 9.047, 8.071], [0.4, 2.81, 6.833], [4.284, 2.932, 11.768], [2.182, 4.626, 6.375], [4.285, 2.105, 13.121], [0.276, 3.256, 10.597], [7.006, 9.18, 5.66], [5.868, 2.868, 6.35], [1.496, 6.551, 8.144], [10.315, 5.756, 6.315], [4.812, 1.808, 14.6], [6.525, 8.282, 10.186], [8.16, 8.385, 6.494], [6.818, 4.012, 15.395], [7.915, 2.871, 15.137], [10.125, 0.452, 6.443], [8.85, 5.644, 6.984], [2.872, 2.616, 11.012], [0.329, 9.528, 6.533], [2.022, 8.093, 10.189], [4.987, 1.571, 8.409], [0.577, 5.267, 13.751], [1.98, 6.333, 15.821], [9.874, 1.693, 7.415], [10.123, 0.72, 11.555], [5.253, 8.9, 12.488], [2.157, 7.042, 5.635], [6.774, 6.772, 12.272], [5.731, 7.739, 11.5], [2.264, 5.155, 10.678], [8.685, 10.273, 13.95], [5.635, 9.435, 7.825], [4.702, 1.822, 6.816], [6.578, 3.609, 8.711], [3.113, 8.473, 7.688], [3.489, 5.83, 11.544], [3.422, 8.794, 14.621], [1.97, 3.516, 8.722], [1.868, 3.642, 10.288], [10.328, 1.296, 8.899], [8.047, 4.34, 6.519], [6.164, 1.857, 9.487], [7.188, 3.207, 7.241], [5.518, 9.542, 6.212], [3.487, 2.142, 23.677], [10.486, 0.671, 25.07], [1.832, 2.177, 19.975], [6.982, 2.141, 23.682], [5.231, 4.629, 25.447], [5.237, 7.07, 25.498], [6.848, 4.852, 16.775], [5.238, 9.878, 25.443], [5.319, 9.53, 16.67], [6.834, 5.081, 14.193], [1.817, 0.751, 21.487], [1.503, 7.394, 20.351], [3.252, 8.74, 19.836], [10.494, 10.225, 21.336], [10.483, 4.669, 23.49], [10.481, 7.392, 23.685], [10.492, 9.92, 23.486], [10.253, 4.888, 16.192], [1.739, 9.875, 25.441], [6.848, 4.998, 21.39], [3.484, 4.67, 23.491], [3.44, 4.832, 21.387], [10.484, 2.144, 23.684], [5.297, 2.341, 19.983], [1.201, 6.208, 18.454], [3.485, 7.39, 23.687], [8.732, 4.629, 25.445], [5.573, 9.391, 19.216], [6.989, 7.388, 23.679], [3.777, 9.794, 18.05], [7.224, 10.45, 21.303], [10.11, 1.261, 16.89], [1.739, 1.817, 25.493], [3.487, 0.671, 25.068], [3.574, 10.134, 21.353], [8.73, 7.073, 25.505], [0.07, 1.107, 19.69], [5.141, 8.709, 21.759], [5.263, 0.839, 21.45], [3.491, 9.915, 23.486], [6.985, 5.922, 25.074], [8.733, 3.259, 23.972], [5.335, 3.559, 21.804], [7.76, 0.394, 17.063], [3.504, 0.812, 19.553], [8.669, 8.761, 21.735], [6.984, 0.673, 25.073], [8.734, 8.509, 23.97], [8.696, 5.901, 18.775], [1.732, 4.625, 25.446], [8.738, 9.882, 25.438], [0.121, 8.822, 19.763], [8.724, 1.103, 15.402], [1.734, 8.506, 23.97], [8.119, 9.807, 19.468], [0.584, 3.897, 19.674], [8.868, 0.85, 21.775], [5.232, 1.822, 25.5], [5.234, 3.261, 23.972], [5.238, 8.507, 23.971], [1.728, 7.067, 25.499], [6.985, 9.918, 23.489], [10.48, 5.921, 25.075], [8.779, 7.808, 19.806], [1.703, 8.74, 21.881], [1.735, 3.259, 23.97], [3.482, 5.92, 25.077], [0.303, 1.294, 14.448], [8.732, 1.822, 25.499], [6.986, 4.666, 23.491], [8.854, 1.363, 18.653], [8.682, 4.072, 21.735], [3.493, 3.443, 19.951], [0.078, 4.725, 21.46], [9.138, 5.13, 11.848], [1.695, 3.378, 21.839], [2.196, 2.366, 17.811], [3.314, 6.305, 19.823], [2.98, 6.242, 17.846], [5.884, 0.609, 14.537], [8.787, 4.421, 10.119], [6.807, 5.763, 18.336], [6.357, 4.332, 19.548], [6.576, 7.679, 14.81], [8.856, 3.22, 18.245], [2.074, 8.401, 15.671], [1.769, 5.928, 21.748], [0.602, 8.878, 14.817], [10.103, 6.552, 20.772], [3.79, 3.032, 16.985], [5.025, 2.237, 17.946], [7.148, 1.574, 19.861], [0.043, 10.165, 13.288], [5.344, 9.18, 14.515], [4.994, 7.461, 20.257], [6.84, 9.407, 17.863], [4.292, 4.529, 12.121], [5.549, 2.424, 10.871], [5.029, 6.101, 21.596], [5.269, 6.764, 18.465], [6.989, 6.849, 20.393], [2.157, 10.173, 16.764], [4.604, 6.752, 10.817], [10.135, 4.735, 18.122], [3.853, 4.807, 17.247], [1.449, 1.519, 16.086], [7.649, 7.843, 17.895], [3.553, 1.552, 15.601]]}, "structure_after_r2SCAN": {"cell_angstrom": [10.5, 10.5, 31.0], "elements": "Si O O O O Si Si O O O Si O Si O O Si Si O Si Si O O O O O O O Si O O Si O O O O O O O Si O Si Si O O Si O Si O O O O Si O O O O Si O O O Si O O Si O O Si O O Si Si Si O Hf Hf O O O O O O O O Hf O Hf O O O O O Hf O Hf O Hf O O O O O Hf Hf O O Hf Hf O O O O O Hf Hf O O O O Hf Hf O O O O Hf Hf O O O O Hf Hf O O Hf Hf O Hf Hf O O O Hf O O Sn O O O O Ti O Sn Ti O O O Ti O O O Ti O O Sn Sn Ti Ti O O O O O O O Sn O Sn O O", "tags": "000001011011011100101010101100101100001101100101011011011110000110100100221222121111112221212121122121112212111222111122122112111222222112212211111111111111111111111111111111111111", "positions_angstrom": [[2.89, 8.423, 6.071], [7.888, 6.806, 6.419], [8.286, 2.009, 7.397], [9.665, 8.575, 5.923], [4.387, 8.602, 5.495], [9.898, 1.755, 10.408], [6.776, 9.222, 8.952], [5.249, 3.122, 15.245], [1.836, 3.504, 15.4], [8.072, 8.752, 8.088], [1.605, 7.926, 11.765], [2.674, 6.889, 12.457], [1.938, 3.24, 7.138], [6.91, 0.366, 9.535], [8.812, 6.7, 13.85], [9.931, 6.069, 12.875], [1.843, 8.073, 8.612], [3.144, 2.26, 6.658], [7.192, 6.547, 13.787], [1.388, 6.0, 6.612], [1.538, 9.427, 12.293], [4.971, 0.527, 5.905], [2.95, 7.904, 17.316], [1.742, 9.541, 5.713], [8.4, 2.505, 10.305], [8.966, 5.626, 8.607], [0.132, 7.231, 11.966], [1.028, 4.913, 15.243], [0.643, 9.047, 8.071], [0.4, 2.81, 6.833], [4.241, 2.898, 11.75], [2.182, 4.626, 6.375], [4.212, 2.022, 13.064], [0.243, 3.252, 10.579], [7.006, 9.18, 5.66], [5.868, 2.868, 6.35], [1.496, 6.551, 8.144], [10.315, 5.756, 6.315], [4.716, 1.724, 14.551], [6.476, 8.275, 10.166], [8.16, 8.385, 6.494], [6.71, 3.936, 15.316], [7.808, 2.793, 15.058], [10.125, 0.452, 6.443], [8.85, 5.644, 6.984], [2.838, 2.587, 10.981], [0.329, 9.528, 6.533], [2.009, 8.073, 10.186], [4.987, 1.571, 8.409], [0.529, 5.213, 13.691], [1.891, 6.23, 15.771], [9.874, 1.693, 7.415], [10.07, 0.702, 11.53], [5.173, 8.846, 12.463], [2.157, 7.042, 5.635], [6.755, 6.75, 12.232], [5.693, 7.703, 11.477], [2.221, 5.14, 10.678], [8.584, 10.186, 13.863], [5.635, 9.435, 7.825], [4.702, 1.822, 6.816], [6.578, 3.609, 8.711], [3.113, 8.473, 7.688], [3.454, 5.801, 11.539], [3.32, 8.682, 14.573], [1.97, 3.516, 8.722], [1.838, 3.63, 10.285], [10.328, 1.296, 8.899], [8.047, 4.34, 6.519], [6.165, 1.858, 9.49], [7.188, 3.207, 7.241], [5.518, 9.542, 6.212], [3.313, 2.036, 23.583], [10.312, 0.566, 24.976], [1.661, 2.067, 19.894], [6.808, 2.036, 23.588], [5.057, 4.523, 25.353], [5.063, 6.964, 25.404], [6.717, 4.763, 16.696], [5.064, 9.773, 25.349], [5.171, 9.442, 16.595], [6.761, 5.022, 14.124], [1.653, 0.649, 21.403], [1.348, 7.29, 20.271], [3.11, 8.634, 19.772], [10.332, 10.12, 21.246], [10.309, 4.564, 23.396], [10.307, 7.287, 23.591], [10.318, 9.815, 23.392], [10.155, 4.784, 16.104], [1.565, 9.77, 25.347], [6.68, 4.895, 21.308], [3.31, 4.564, 23.398], [3.275, 4.722, 21.292], [10.31, 2.038, 23.59], [5.141, 2.232, 19.907], [1.057, 6.088, 18.372], [3.311, 7.285, 23.593], [8.558, 4.523, 25.352], [5.419, 9.312, 19.126], [6.815, 7.283, 23.585], [3.643, 9.696, 17.996], [7.052, 10.34, 21.222], [9.984, 1.166, 16.8], [1.565, 1.712, 25.4], [3.313, 0.566, 24.974], [3.412, 10.037, 21.279], [8.556, 6.968, 25.411], [-0.09, 0.994, 19.598], [4.994, 8.611, 21.662], [5.094, 0.742, 21.376], [3.317, 9.81, 23.393], [6.811, 5.817, 24.98], [8.559, 3.153, 23.878], [5.17, 3.457, 21.709], [7.634, 0.291, 16.964], [3.342, 0.704, 19.47], [8.491, 8.659, 21.634], [6.81, 0.568, 24.979], [8.56, 8.403, 23.876], [8.555, 5.812, 18.66], [1.558, 4.52, 25.352], [8.564, 9.776, 25.344], [-0.04, 8.709, 19.671], [8.597, 1.015, 15.325], [1.56, 8.401, 23.876], [7.958, 9.697, 19.366], [0.414, 3.783, 19.581], [8.7, 0.738, 21.672], [5.058, 1.716, 25.406], [5.06, 3.155, 23.878], [5.064, 8.401, 23.877], [1.554, 6.962, 25.406], [6.811, 9.813, 23.395], [10.306, 5.816, 24.981], [8.624, 7.704, 19.716], [1.528, 8.638, 21.787], [1.561, 3.154, 23.876], [3.308, 5.815, 24.983], [0.209, 1.21, 14.373], [8.558, 1.716, 25.405], [6.812, 4.561, 23.397], [8.696, 1.263, 18.57], [8.514, 3.971, 21.629], [3.331, 3.328, 19.866], [-0.095, 4.623, 21.366], [9.07, 5.123, 11.84], [1.52, 3.275, 21.739], [2.056, 2.281, 17.727], [3.158, 6.199, 19.743], [2.829, 6.142, 17.762], [5.793, 0.53, 14.481], [8.757, 4.428, 10.117], [6.661, 5.672, 18.261], [6.201, 4.236, 19.461], [6.489, 7.616, 14.764], [8.697, 3.113, 18.128], [1.959, 8.316, 15.618], [1.599, 5.815, 21.649], [0.493, 8.752, 14.726], [9.934, 6.451, 20.696], [3.663, 2.935, 16.914], [4.892, 2.126, 17.859], [6.981, 1.457, 19.76], [-0.05, 10.084, 13.242], [5.237, 9.102, 14.49], [4.826, 7.345, 20.182], [6.706, 9.312, 17.791], [4.24, 4.49, 12.12], [5.526, 2.429, 10.857], [4.864, 5.998, 21.519], [5.112, 6.674, 18.392], [6.836, 6.73, 20.304], [2.027, 10.075, 16.672], [4.576, 6.7, 10.794], [9.978, 4.624, 18.028], [3.721, 4.697, 17.202], [1.331, 1.431, 16.017], [7.473, 7.73, 17.804], [3.446, 1.448, 15.522]]}, "run_times": ["melt and quench of 2 cells with the learned potential PET-MAD, 64 runs (180 atoms): 2,502 to 6,397 s each on 4 vCPUs (AMD EPYC, Intel Xeon).", "r²SCAN relaxation, 127 runs (180 atoms): 124 to 801 s each on 16 vCPUs (AMD EPYC, Intel Xeon).", "HSE06 single point, 4 runs (180 atoms): 538 to 1,555 s each on 16 vCPUs (AMD EPYC, Intel Xeon)."]}